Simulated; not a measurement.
{"formula": "C8H10O8P2U", "space_group": "P2_1/c", "property": "effective masses", "method": {"name": "r²SCAN+rVV10 without spin–orbit coupling or phonons, as the bare bands' conductivity masses, averaged over each edge's carriers at 300 K", "program": "The DFT code and BoltzTraP2 26.3.1"}, "notes": ["A carrier's mass is the harmonic mean over directions.", "The distance to the next band is the least at one k-point, among the states within 0.1 eV of the edge.", "A density-of-states mass gives the effective density of states at 300 K, and can lie under the conductivity mass where a band isn't parabolic.", "Values are capped at 50 mₑ. A heavier mass is only rough, and the interpolation's noise can make it far too light.", "In reality an actinide's 5f bands are much changed by spin–orbit coupling and by correlation, which are left out, so the figures for any edge that is made of them are only a rough guide.", "Coordinates of k are in the reciprocal axes of the conventional cell.", "The remaining notes are on the crystal's structure and ground state.", "The gap in r²SCAN+rVV10 is typically 20 to 30% too narrow, by our tests.", "With spin–orbit coupling a gap in r²SCAN+rVV10 is usually too narrow, so it needn't be nearer the real one than the gap without."], "caution": "Some of these results are doubtful; see the notes after them.", "structure": {"cell": {"a": 10.985, "b": 6.29, "c": 8.98, "beta": 95.02}, "sites": [["U", "2a", 0, 0, 0], ["H", "4e", 0.1569, 0.0524, 0.475], ["H", "4e", 0.3127, 0.1547, 0.8698], ["H", "4e", 0.3453, 0.6615, 0.1669], ["H", "4e", 0.4045, 0.6032, 0.7504], ["H", "4e", 0.4342, 0.1373, 0.5605], ["C", "4e", 0.358, 0.7481, 0.2727], ["C", "4e", 0.3947, 0.0859, 0.9265], ["C", "4e", 0.4301, 0.62, 0.391], ["C", "4e", 0.4638, 0.2037, 0.0341], ["P", "4e", 0.2065, 0.6821, 0.8132], ["O", "4e", 0.0488, 0.23, 0.4746], ["O", "4e", 0.1336, 0.6165, 0.3375], ["O", "4e", 0.1495, 0.5411, 0.6883], ["O", "4e", 0.2247, 0.5489, 0.962]], "relaxed_in": "r²SCAN+rVV10", "starting_structure": "a measured one from the Crystallography Open Database"}, "values": {"electron_mass_mₑ": "over 50", "electron_masses_by_direction_mₑ": {"along c": "over 50", "along b": "over 50", "normal to the bc plane": "over 50"}, "electron_density_of_states_mass_mₑ": 28, "effective_density_of_conduction_states_at_300_K_per_cm3": 3.7e+21, "conduction_bottom_at": "Γ", "distance_to_the_next_conduction_band_eV": 0.0, "hole_mass_mₑ": 4.8, "hole_masses_by_direction_mₑ": {"normal to the ab plane": 2.5, "along b": 6.4, "along a": 16}, "hole_density_of_states_mass_mₑ": 4.2, "effective_density_of_valence_states_at_300_K_per_cm3": 2.1e+20, "valence_top_at": "zone-boundary point k = (0.5, 0, 0)", "distance_to_the_next_valence_band_eV": 0.14}, "ground_state": {"method": "r²SCAN+rVV10", "program": "dft", "energy_above_hull_meV_per_atom": 112, "magnetic_order": "none"}, "notes_on_the_results": {"notes": ["The conduction band comes within 0.02 eV of its bottom at the zone-boundary point k = (0.5, 0, 0) too.", "Electrons, whose edge lies at Γ: 160 mₑ along c, 330 along b and 8400 normal to the bc plane, with a harmonic mean of 320. Their band comes within 0.02 eV of that edge at the zone-boundary point k = (0.5, 0, 0), where the gap counts as direct. Their density-of-states mass, with all bands and valleys, is 27.9 mₑ. At the edge's own wavevector, the next band lies 0.03 eV higher. Among the states within 0.1 eV of the edge, that vertical distance falls to zero.", "The gap of these bands, 1.68 eV, is well under HSE06's with spin–orbit coupling, 2.91, so their edges may be other states than the real ones, or have other shapes.", "The remaining notes are on the crystal's structure and ground state.", "Its volume ends 5% smaller than in the measured structure from which it began."], "on_the_method": {"known_error": "We have no test on bands as narrow as its electrons' and holes', whose masses depend strongly on the functional, and whose real carriers often hop as small polarons."}}, "run_times": {"this_property": ["r²SCAN+rVV10 single point with band energies, 5 runs (58 atoms, 18 k-points): from 33 s (bands at 30 k-points) to 2.2 min (bands at 320 k-points) on 16 vCPUs (AMD EPYC), summing to 7.2 min.", "BoltzTraP2, band interpolation and Boltzmann transport (58 atoms, 10 bands, 321 irreducible k-points): 4 s on 4 vCPUs (AMD EPYC).", "Together these used 1.9 vCPU-hours."]}}